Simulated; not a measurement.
{"formula": "Ho2O2(SO4)", "space_group": "C2/c", "property": "band gap under pressure", "method": {"name": "r²SCAN, from cells of slightly less and more volume with the shape and atoms relaxed, at 0 K", "program": "our DFT code", "known_error": "In our tests of r²SCAN on nine mostly stiff crystals without moments, the gap's dE/d ln V was on average 1.0 eV from the measured one and its dE/dP 7 meV per GPa, though a soft crystal's error per GPa can be many times that; none of those tests used our PAW files with 4f in the core."}, "notes": ["With 4f held in the core, the band edges are those of the other electrons, and the real crystal may have a 4f level between them.", "The remaining notes are on the crystal's structure and ground state.", "Ho is calculated as trivalent, with its 4f electrons held in the core, so their moment and levels are left out. Its PAW file is pslibrary's, regenerated with an added f projector that was set by agreement with VASP.", "The gap in r²SCAN is usually too narrow, but the 4f levels that are left out, above all Pr's and Tb's, can really lie inside a wide gap, and make the real one narrower still."], "structure": {"cell": {"a": 13.266, "b": 4.13, "c": 7.959, "beta": 108.04}, "sites": [["Ho", "8f", 0.1718, 0.0098, 0.0847], ["S", "4e", 0, 0.4449, 0.25], ["O", "8f", 0.0003, 0.2313, 0.4007], ["O", "8f", 0.0957, 0.3537, 0.7989], ["O", "8f", 0.245, 0.4801, 0.6229]], "relaxed_in": "r²SCAN", "starting_structure": "a calculated one from the Open Quantum Materials Database"}, "values": {"gap_slope_with_pressure_meV_per_GPa": 18.2, "gap_slope_with_log_volume_eV": -2.54, "least_direct_gap_slope_with_log_volume_eV": -2.11, "hydrostatic_bulk_modulus_GPa": 139}, "ground_state": {"method": "r²SCAN", "program": "our DFT code", "energy_above_hull_meV_per_atom": 0, "band_gap_eV": 6.08, "magnetic_order_without_4f_moments": "none"}, "notes_on_the_results": {"notes": ["With 2% less and more volume (steps of 0.02 in ln V), and the shape and atoms relaxed, the pressure changes by +2.93 and −2.65 GPa, which is a bulk modulus of 139 GPa. Each 1% of volume changes a by 0.38%, b by 0.27% and c by 0.36%, and the angles too.", "The r²SCAN gap changes by +50 meV when squeezed and by −52 meV when stretched, so dE/d ln V is −2.54 eV and dE/dP is 18.2 meV per GPa.", "The least direct gap changes by +41 meV when squeezed and by −43 meV when stretched, so its dE/d ln V is −2.11 eV and its dE/dP is 15.1 meV per GPa."]}, "run_times": {"this_property": ["Our DFT code, r²SCAN relaxation in a fixed cell, 7 runs (18 atoms, 200 k-points): from 15 s (2 steps) to 30 s (5 steps) on 16 vCPUs, summing to 2.7 min.", "Our DFT code, r²SCAN single point with band energies, 3 runs (18 atoms, 60 k-points, bands at 63 k-points): 8 s each on 16 vCPUs (AMD EPYC), summing to 24 s.", "Together these used 50 vCPU-minutes."]}}